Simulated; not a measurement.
{"fragment": "SiH3", "formula": "SiH3", "covered_by": "acac*, 4 in the cell, or 2.6 a nm²", "abbreviations": {"acac": "acetylacetonate, C5H7O2"}, "face": "CoSi(100)", "about": "Part of a network of reactions for the thermal atomic layer deposition of CoSi on itself. The slab was cut from the crystal at rev-vdW-DF2's lattice (a = 4.419 Å), and is 7.5 Å thick, with its lowest 50% of atoms held and Co and Si outermost. In rev-vdW-DF2 it had the lowest surface energy, by only 1 to 3%, of 29 endings of 6 low-index faces that aren't polar, each in its smallest cell, at chemical potentials midway between those of the film's equilibria with its two neighbouring solids. In rev-vdW-DF2's tests of this slab with Cl, CO and an adatom, a finer k-mesh than the energies' moved an energy of adsorption by up to 0.008 eV (0.5%), a wider cell (where the site was the same) by 0.005 eV (0.3%), and more held layers by 0.01 eV (0.7%), where the percentages are of those energies' mean size. The clean slab has no moment in rev-vdW-DF2, but r²SCAN+rVV10 has a magnetic state that is 20 meV an atom lower, which isn't used.", "method": "Plane-wave PAW DFT in our DFT code. rev-vdW-DF2 made the structures and vibrations, from starts that learned potentials proposed, and r²SCAN+rVV10, optB88-vdW and RPBE are single points on those structures. optB88-vdW is close kin to rev-vdW-DF2, so their agreement shows little. RPBE has no dispersion, so it binds large fragments too weakly, to the slab and to each other. A star marks what is adsorbed. Energies are electronic, with no zero-point energy unless they say so. PET-MAD ran with D3 dispersion. The slab is Co64Si64, with its lowest 64 atoms held, in a cell of 1.56 nm² by 25 Å, with a dipole correction. Its k-mesh is 2×2 shifted for structures and 2×2 shifted for energies, which are extrapolated from a Gaussian smearing of 0.2 eV. Each energy had a search for lower electronic states. rev-vdW-DF2's also tested for a magnet, and the other methods have spin only where it found one. In a bond or a structure the slab's atoms are marked (s) and the layer's (l), and z is from the slab's highest atom under the layer alone. Atoms count as bonded within 1.22 times the sum of their covalent radii plus 0.1 Å, and hollows of different stacking aren't told apart. Wavenumbers are with the slab held still, so by the reduced mass the stretch of a bond to one of its atoms is too low, by up to about half where that atom is much the lighter. The layer is held still too, so the stretch of a heavy atom's bond to one of its light atoms can be several times too low. The layer's copies are spectators, and whatever the equation names is added to them. Every structure has that same count, which stay whole on the slab but are arranged anew, and its energy is taken against the layer alone, as its own search arranged it, which needn't be the lowest way. What is added can squeeze the spectators into the rest of a small cell, which can cost more than on a wide face at this coverage. Only a metal atom that is added, bare or in a complex, may bond to spectators, and not if one of its ligands is their like. Any other bond to one counts as another species, and so as another step. Whether such a layer would form, or last at a process's temperature, isn't tested here.", "the_layer_alone_in_rev-vdW-DF2": {"copies_by_their_bonds": {"C to 1 Co (×3); O to 1 Si (×2)": 1, "C to 1 Co (×2); O to 1 Si (×2)": 1, "C to 1 Co; C to 1 Co and 1 Si; O to 1 Si (×2)": 1, "O to 1 Co; O to 1 Si": 1}}, "known_errors": ["Against 9 binding energies of H, O and small molecules on Ru, Rh and Ir, derived from measurements, the mean absolute error was 0.33 eV (29% of the mean size) in rev-vdW-DF2, 0.49 (43%) in r²SCAN+rVV10, 0.33 (29%) in optB88-vdW and 0.29 (25%) in RPBE. In rev-vdW-DF2, all of them were too strong. RPBE's error is mostly that of NH₃ and two alkanes, which it binds too weakly or not at all. In rev-vdW-DF2, 7 differences between them of over 0.2 eV (0.61 on average) were 25% off, and 100% had the right sign. So rev-vdW-DF2 missed our pass mark (0.2 eV and 25%, with differences under 50% off and 85% right in sign). Trends between faces are barely tested. No measured case had a halogen, a precursor or a large ligand, or was on Mo or a compound.", "That check is of clean faces. Among spectators only two values were checked, water's binding among O on Ru and CO's barrier to burning among O on Rh (with 0.44 of a layer, against the measured 0.5), and the mean absolute error was 0.18 eV (20% of the mean size) in rev-vdW-DF2, 0.33 (37%) in r²SCAN+rVV10, 0.18 (21%) in optB88-vdW and 0.27 (30%) in RPBE. These are too few for a pass.", "A lower arrangement may exist. A fragment that is no step's reactant has seldom had such a start.", "Of 161 random states and tops on covered faces, a search twice as long from another seed found one lower by over 0.1 eV for 29 (18%), by 1.12 eV at most, and only a higher one for 25. It found one for 1 of the 2 that had none.", "In 14 random cases with no spin in the narrower cells, VASP's r²SCAN+rVV10 gave the saddles' heights over their two ends within 0.008 eV of this program's on average (1.0% of their mean size), and 0.04 eV at worst."], "search": "The learned potential PET-MAD relaxed 72 starts, and then 32 changes to the lowest. Some were set aside, as a spectator broke up (5 starts); it bonded to a spectator (4 starts); a spectator rose out of contact with the slab (1 start). Another learned potential relaxed the lowest again. DFT relaxed 4 of the proposed structures.", "reaction": "SiH4(g) → SiH3* + 0.5 H2(g)", "its_energy_eV": {"covered": {"rev-vdW-DF2": -0.35, "r²SCAN+rVV10": -0.45, "optB88-vdW": -0.25, "RPBE": 0.22, "range": "0.67 eV, 211% of their mean size (0.20 eV without RPBE)", "signs": "differ, but only by RPBE's"}, "clean": {"rev-vdW-DF2": -1.21, "r²SCAN+rVV10": -1.45, "optB88-vdW": -1.03, "RPBE": -0.65}}, "rise_from_the_clean_face_eV": {"rev-vdW-DF2": 0.86, "r²SCAN+rVV10": 1.0, "optB88-vdW": 0.78, "RPBE": 0.88, "range": "0.22 eV, 25% of their mean size (0.22 eV without RPBE)", "signs": "agree"}, "in_rev-vdW-DF2": {"bonded": "Si to 2 Co and 2 Si; H to 1 Co", "bonded_on_the_clean_face": "Si to 2 Co and 2 Si; H to 1 Co", "bonds_to_the_slab_Å": {"Si1–Co(s)": [2.26, 2.36], "Si1–Si(s)": [2.69, 2.81], "H4–Co(s)": [1.58]}, "own_bonds_Å": {"Si1–H2": 1.51, "Si1–H3": 1.5, "Si1–H4": 1.71}, "bader_charge_e": 0.05, "bader_charges_e": {"Si1": 1.78, "H2": -0.63, "H3": -0.66, "H4": -0.44}, "work_function_eV": {"the_layer_alone": 3.63, "with_it": 3.54}, "wavenumbers_cm-1": "155 195 325 411 550 618 651 960 1130 1669 2066 2123", "to_the_nearest_spectators_Å": ["H4–O(l) 2.38", "H2–O(l) 2.56", "H3–H(l) 2.75"], "structure_Å": "Si1 0.00 0.00 1.30; H2 1.20 0.53 2.04; H3 -1.07 0.04 2.34; H4 0.27 -1.68 1.43; Co(s) -0.39 0.74 -0.92; Si(s) 1.79 -0.24 -0.86; Si(s) -2.06 -0.85 -0.21; Co(s) 0.17 -1.73 -0.15; O(l) 1.02 -3.90 1.86; O(l) 3.39 1.82 1.73; H(l) -3.21 -1.65 2.07"}, "notes": ["Some of the clean face's values are from a cell of another width."], "run_times": ["a search for a fragment's layers with the learned potential PET-MAD (268 atoms): 9,609 s on 16 vCPUs (AMD EPYC).", "anneals by molecular dynamics, and relaxations with a learned potential, and not DFT (184 atoms): 136 s on one shared H100.", "relaxations with a learned potential, and not DFT, 2 runs (184 to 188 atoms): 2 s each on one shared H100.", "rev-vdW-DF2 relaxation of a slab in our DFT code, 8 runs (184 to 188 atoms): 228 to 1,663 s each on 16 vCPUs (AMD EPYC, Intel Xeon).", "rev-vdW-DF2 single point on a slab in our DFT code, with a search for lower electronic states, 4 runs (184 to 188 atoms): 63 to 3,233 s each on 16 vCPUs (AMD EPYC, Intel Xeon).", "a search for a fragment's poses with the learned potential PET-MAD (132 atoms): 204 s on 16 vCPUs (AMD EPYC).", "a search for a fragment's poses among spectators with the learned potential PET-MAD (188 atoms): 1,485 s on 16 vCPUs (AMD EPYC).", "r²SCAN+rVV10 single point on a slab in our DFT code, with a search for lower electronic states, 2 runs (184 to 188 atoms): 225 to 313 s each on 16 vCPUs (AMD EPYC).", "optB88-vdW single point on a slab in our DFT code, with a search for lower electronic states, 2 runs (184 to 188 atoms): 78 to 149 s each on 16 vCPUs (AMD EPYC, Intel Xeon).", "RPBE single point on a slab in our DFT code, with a search for lower electronic states, 2 runs (184 to 188 atoms): 40 to 103 s each on 16 vCPUs (AMD EPYC, Intel Xeon).", "rev-vdW-DF2 force constants of an adsorbate by finite differences in our DFT code (188 atoms): 870 s on 16 vCPUs (Intel Xeon)."]}